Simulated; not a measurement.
{"formula": "CdSc2S4", "space_group": "Fd-3m", "property": "formation and cohesive energy", "units": {"formation energy": "eV per atom", "cohesive energy": "eV per atom"}, "notes": ["These energies are for 0 K, without zero-point motion, and without spin–orbit coupling unless their method names it.", "The starting structure is a calculated one from the Materials Project, with 14 atoms in the primitive cell.", "A method without structure_from relaxed the crystal itself. Its time sums all of its runs on this crystal, with any search of magnetic orders. A method with structure_from starts from that ground state, whose runs its time leaves out, and so does one with relaxed_again_from, which then relaxes the crystal by its own method. Runs on elements and free atoms, which many crystals share, are mostly left out too. Machines differ, so like runs' times can differ severalfold. K-points are counted before symmetry."], "calculated": {"the local density approximation": [{"method": "LDA", "program": "our DFT code", "notes": ["Its PAW files were made for PBE, and in tests two programs' LDA formation energies typically differed by 0.01 eV per atom, and by 0.02 in oxides."], "values": {"formation energy": -1.636}, "vCPU_hours": 0.069, "longest_run": "Our DFT code, LDA relaxation (14 atoms, 4×4×4 k-mesh, 5 steps): 15 s on 4 vCPUs (AMD EPYC)"}], "GGAs": [{"method": "BLYP", "program": "our DFT code", "values": {"formation energy": -1.66}, "vCPU_hours": 0.061, "longest_run": "Our DFT code, BLYP relaxation (14 atoms, 4×4×4 k-mesh, 5 steps): 16 s on 4 vCPUs (AMD EPYC)"}, {"method": "PBE", "program": "VASP 6.6.1", "values": {"formation energy": -1.577}}, {"method": "PBE", "program": "our DFT code", "values": {"formation energy": -1.583}, "vCPU_hours": 0.066, "longest_run": "Our DFT code, PBE relaxation (14 atoms, 4×4×4 k-mesh, 5 steps): 14 s on 4 vCPUs (AMD EPYC)"}, {"method": "PBEsol", "program": "our DFT code", "values": {"formation energy": -1.603}, "vCPU_hours": 0.059, "longest_run": "Our DFT code, PBEsol relaxation (14 atoms, 4×4×4 k-mesh, 5 steps): 16 s on 4 vCPUs (AMD EPYC)"}, {"method": "PBEsol", "program": "VASP 6.6.1", "values": {"formation energy": -1.598}}, {"method": "revPBE", "program": "our DFT code", "values": {"formation energy": -1.527}, "vCPU_hours": 0.046, "longest_run": "Our DFT code, revPBE relaxation (14 atoms, 3×3×3 k-mesh, 5 steps): 12 s on 4 vCPUs (AMD EPYC)", "notes_on_the_results": {"notes": ["Its formation energy is from hcp Cd (space group P6_3/mmc), hcp Sc (space group P6_3/mmc, ferromagnetic in revPBE, unlike the real metal) and orthorhombic S₈ (space group Fddd)."]}}, {"method": "RPBE", "program": "our DFT code", "values": {"formation energy": -1.521}, "vCPU_hours": 0.059, "longest_run": "Our DFT code, RPBE single point with band energies (14 atoms, 3×3×3 k-mesh, bands at 20 k-points): 14 s on 4 vCPUs (AMD EPYC)", "notes_on_the_results": {"notes": ["Its formation energy is from hcp Cd (space group P6_3/mmc), hcp Sc (space group P6_3/mmc, ferromagnetic in RPBE, unlike the real metal) and orthorhombic S₈ (space group Fddd)."]}}], "GGAs with dispersion forces": [{"method": "BEEF-vdW", "program": "VASP 6.6.1", "values": {"formation energy": -1.612}, "notes_on_the_results": {"notes": ["Its formation energy is from hcp Cd (space group P6_3/mmc), hcp Sc (space group P6_3/mmc, ferromagnetic in BEEF-vdW, unlike the real metal) and orthorhombic S₈ (space group Fddd)."]}}, {"method": "optB86b-vdW", "program": "VASP 6.6.1", "values": {"formation energy": -1.659}}, {"method": "optB88-vdW", "program": "VASP 6.6.1", "values": {"formation energy": -1.709}}, {"method": "PBE+D3", "program": "our DFT code", "values": {"formation energy": -1.63}, "vCPU_hours": 0.063, "longest_run": "Our DFT code, PBE+D3 single point with band energies (14 atoms, 4×4×4 k-mesh, bands at 32 k-points): 15 s on 4 vCPUs (AMD EPYC)"}, {"method": "rev-vdW-DF2", "program": "VASP 6.6.1", "values": {"formation energy": -1.657}}, {"method": "revPBE+D3", "program": "our DFT code", "values": {"formation energy": -1.649}, "vCPU_hours": 0.072, "longest_run": "Our DFT code, revPBE+D3 relaxation (14 atoms, 3×3×3 k-mesh, 5 steps): 13 s on 4 vCPUs (AMD EPYC)"}, {"method": "rVV10", "program": "VASP 6.6.1", "values": {"formation energy": -1.642}}, {"method": "vdW-DF-cx", "program": "VASP 6.6.1", "values": {"formation energy": -1.641}}, {"method": "vdW-DF2", "program": "VASP 6.6.1", "values": {"formation energy": -1.729}}, {"method": "vdW-DF3-opt2", "program": "VASP 6.6.1", "values": {"formation energy": -1.659}}], "meta-GGAs": [{"method": "LAK", "program": "VASP 6.6.1", "values": {"formation energy": -1.848}, "notes_on_the_results": {"notes": ["Its formation energy is from hcp Cd (space group P6_3/mmc), hcp Sc (space group P6_3/mmc, ferromagnetic in LAK, unlike the real metal) and orthorhombic S₈ (space group Fddd)."]}}, {"method": "MS2", "program": "VASP 6.6.1", "values": {"formation energy": -1.71}, "notes_on_the_results": {"notes": ["Its formation energy is from hcp Cd (space group P6_3/mmc), hcp Sc (space group P6_3/mmc, ferromagnetic in MS2, unlike the real metal) and orthorhombic S₈ (space group Fddd)."]}}, {"method": "revTPSS", "program": "VASP 6.6.1", "notes": ["In our tests this functional took one or more elements, which it isn't run on, to energies that seem too low by over 0.1 eV per atom. A compound could do the same."], "values": {"formation energy": -1.625}}, {"method": "r²SCAN", "program": "our DFT code", "values": {"formation energy": -1.822, "cohesive energy": 4.81}, "vCPU_hours": 0.05, "longest_run": "Our DFT code, r²SCAN single point with band energies (14 atoms, 3×3×3 k-mesh, bands at 20 k-points): 12 s on 4 vCPUs (AMD EPYC)", "notes_on_the_results": {"notes": ["Its formation energy is from hcp Cd (space group P6_3/mmc), hcp Sc (space group P6_3/mmc, ferromagnetic in r²SCAN, unlike the real metal; the moments lower it by about 40 meV per atom) and orthorhombic S₈ (space group Fddd)."]}}, {"method": "r²SCAN", "program": "VASP 6.6.1", "values": {"formation energy": -1.826, "cohesive energy": 4.8}, "notes_on_the_results": {"notes": ["Its formation energy is from hcp Cd (space group P6_3/mmc), hcp Sc (space group P6_3/mmc, ferromagnetic in r²SCAN, unlike the real metal; the moments lower it by about 40 meV per atom) and orthorhombic S₈ (space group Fddd)."]}}, {"method": "r²SCAN", "program": "ABINIT 10.8.3", "values": {"formation energy": -1.83}, "notes_on_the_results": {"notes": ["Its formation energy is from hcp Cd (space group P6_3/mmc), hcp Sc (space group P6_3/mmc, ferromagnetic in r²SCAN, unlike the real metal; the moments lower it by about 40 meV per atom) and orthorhombic S₈ (space group Fddd)."]}}, {"method": "r²SCAN+D3", "program": "our DFT code", "values": {"formation energy": -1.838}, "vCPU_hours": 0.056, "longest_run": "Our DFT code, r²SCAN+D3 relaxation (14 atoms, 3×3×3 k-mesh, 5 steps): 14 s on 4 vCPUs (AMD EPYC)", "notes_on_the_results": {"notes": ["Its formation energy is from hcp Cd (space group P6_3/mmc), hcp Sc (space group P6_3/mmc, ferromagnetic in r²SCAN+D3, unlike the real metal; the moments lower it by about 40 meV per atom) and orthorhombic S₈ (space group Fddd)."]}}, {"method": "r²SCAN+D4", "program": "our DFT code", "values": {"formation energy": -1.842}, "vCPU_hours": 0.053, "longest_run": "Our DFT code, r²SCAN+D4 single point (14 atoms, 5×5×5 k-mesh): 12 s on 4 vCPUs (AMD EPYC)", "notes_on_the_results": {"notes": ["Its formation energy is from hcp Cd (space group P6_3/mmc), hcp Sc (space group P6_3/mmc, ferromagnetic in r²SCAN+D4, unlike the real metal; the moments lower it by about 40 meV per atom) and orthorhombic S₈ (space group Fddd)."]}}, {"method": "r²SCAN+rVV10", "program": "our DFT code", "values": {"formation energy": -1.828, "cohesive energy": 4.98}, "vCPU_hours": 0.07, "longest_run": "Our DFT code, r²SCAN+rVV10 single point with band energies (14 atoms, 3×3×3 k-mesh, bands at 20 k-points): 18 s on 4 vCPUs (AMD EPYC)", "notes_on_the_results": {"notes": ["Its formation energy is from hcp Cd (space group P6_3/mmc), hcp Sc (space group P6_3/mmc, ferromagnetic in r²SCAN+rVV10, unlike the real metal; the moments lower it by about 40 meV per atom) and orthorhombic S₈ (space group Fddd)."]}}, {"method": "SCAN", "program": "VASP 6.6.1", "values": {"formation energy": -1.824}, "notes_on_the_results": {"notes": ["Its formation energy is from hcp Cd (space group P6_3/mmc), hcp Sc (space group P6_3/mmc, ferromagnetic in SCAN, unlike the real metal) and orthorhombic S₈ (space group Fddd)."]}}], "hybrid functionals": [{"method": "B3LYP", "program": "our DFT code", "values": {"formation energy": -1.855}, "vCPU_hours": 0.48, "longest_run": "Our DFT code, B3LYP relaxation (14 atoms, 16 k-points, 5 steps): 63 s on 16 vCPUs (AMD EPYC)", "notes_on_the_results": {"notes": ["Its formation energy is from hcp Cd (space group P6_3/mmc), hcp Sc (space group P6_3/mmc, ferromagnetic in the lowest state that our search found in B3LYP, unlike the real metal) and orthorhombic S₈ (space group Fddd)."]}}, {"method": "HSE06", "program": "our DFT code", "values": {"formation energy": -1.781}, "vCPU_hours": 0.28, "longest_run": "Our DFT code, HSE06 single point (14 atoms, 4×4×4 k-mesh): 25 s on 16 vCPUs (Intel Xeon)", "notes_on_the_results": {"notes": ["Its formation energy is from hcp Cd (space group P6_3/mmc), hcp Sc (space group P6_3/mmc, ferromagnetic in the lowest state that our search found in HSE06, unlike the real metal; the moments lower it by about 60 meV per atom) and orthorhombic S₈ (space group Fddd)."]}}, {"method": "HSE06", "program": "VASP 6.6.1", "values": {"formation energy": -1.773}, "notes_on_the_results": {"notes": ["Its formation energy is from hcp Cd (space group P6_3/mmc), hcp Sc (space group P6_3/mmc, ferromagnetic in the lowest state that our search found in HSE06, unlike the real metal; the moments lower it by about 60 meV per atom) and orthorhombic S₈ (space group Fddd)."]}}, {"method": "HSE06+D3", "program": "our DFT code", "values": {"formation energy": -1.825}, "vCPU_hours": 0.29, "longest_run": "Our DFT code, HSE06+D3 relaxation (14 atoms, 16 k-points, 5 steps): 32 s on 16 vCPUs (AMD EPYC)", "notes_on_the_results": {"notes": ["Its formation energy is from hcp Cd (space group P6_3/mmc), hcp Sc (space group P6_3/mmc, ferromagnetic in the lowest state that our search found in HSE06+D3, unlike the real metal; the moments lower it by about 60 meV per atom) and orthorhombic S₈ (space group Fddd)."]}}, {"method": "HSEsol", "program": "our DFT code", "values": {"formation energy": -1.804}, "vCPU_hours": 0.67, "longest_run": "Our DFT code, HSEsol relaxation (14 atoms, 16 k-points, 5 steps): 1.7 min on 16 vCPUs (Intel Xeon)", "notes_on_the_results": {"notes": ["Its formation energy is from hcp Cd (space group P6_3/mmc), hcp Sc (space group P6_3/mmc, ferromagnetic in the lowest state that our search found in HSEsol, unlike the real metal) and orthorhombic S₈ (space group Fddd)."]}}, {"method": "PBE0", "program": "our DFT code", "values": {"formation energy": -1.791}, "vCPU_hours": 0.32, "longest_run": "Our DFT code, PBE0 relaxation (14 atoms, 16 k-points, 3 steps): 28 s on 16 vCPUs (Intel Xeon)", "notes_on_the_results": {"notes": ["Its formation energy is from hcp Cd (space group P6_3/mmc), hcp Sc (space group P6_3/mmc, ferromagnetic in the lowest state that our search found in PBE0, unlike the real metal) and orthorhombic S₈ (space group Fddd)."]}}, {"method": "r²SCAN0", "program": "our DFT code", "values": {"formation energy": -1.936}, "vCPU_hours": 0.39, "longest_run": "Our DFT code, r²SCAN0 single point (14 atoms, 4×4×4 k-mesh): 39 s on 16 vCPUs (AMD EPYC)", "notes_on_the_results": {"notes": ["Its formation energy is from hcp Cd (space group P6_3/mmc), hcp Sc (space group P6_3/mmc, ferromagnetic in the lowest state that our search found in r²SCAN0, unlike the real metal) and orthorhombic S₈ (space group Fddd)."]}}, {"method": "r²SCANh", "program": "our DFT code", "values": {"formation energy": -1.87}, "vCPU_hours": 0.3, "longest_run": "Our DFT code, r²SCANh single point (14 atoms, 4×4×4 k-mesh): 33 s on 16 vCPUs (AMD EPYC)", "notes_on_the_results": {"notes": ["Its formation energy is from hcp Cd (space group P6_3/mmc), hcp Sc (space group P6_3/mmc, ferromagnetic in the lowest state that our search found in r²SCANh, unlike the real metal; the moments lower it by about 75 meV per atom) and orthorhombic S₈ (space group Fddd)."]}}]}, "without_a_value": [{"methods": ["AM05 in VASP"], "why": "It ran, and gave no value of this that we count. Its report says: Elemental S couldn't be calculated in AM05, so there is no formation energy."}, {"methods": ["r²SCAN-L in VASP"], "why": "Our set-up doesn't run it."}, {"methods": ["OFR2 in VASP"], "why": "Our set-up doesn't run it."}]}